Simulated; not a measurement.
{"formula": "Sr3Ir2O7", "space_group": "I4/mmm", "property": "magnetocrystalline anisotropy and orbital moments", "method": {"name": "r²SCAN with spin–orbit coupling, by second variation with a local stand-in for r²SCAN's exchange–correlation kernel in the spins' response", "program": "dft", "known_error": "On 20 ferromagnetic metals in our tests, given their measured structures and orders, it had the measured easy direction for 15 and the anisotropy constant within a factor of two for 10, but another order can reverse its sign."}, "notes": ["These values belong to the calculated collinear order, which may well not be the real one, and another order would have others.", "The finest k-mesh has 2,304 points, with 95 empty bands and a smearing of 0.1 eV.", "An element's sites are numbered as they come in the structure.", "The remaining notes are on the crystal's structure and ground state.", "Without a U, r²SCAN can turn an insulating oxide or halide with moments into a metal.", "r²SCAN can give a metal moments that are too large, or that the real one lacks, and can choose the wrong order."], "caution": "The crystal's structure or ground state is in some doubt; see the notes after the results.", "values": {"anisotropy_constant_MJ_per_m3": null}, "structure": {"cell": {"a": 3.925, "c": 20.625}, "sites": [["Sr", "2a", 0, 0, 0], ["Sr", "4e", 0, 0, 0.1849], ["Ir", "4e", 0, 0, 0.4005], ["O", "2b", 0, 0, 0.5], ["O", "4e", 0, 0, 0.3026], ["O", "8g", 0, 0.5, 0.0967]], "relaxed_in": "r²SCAN", "starting_structure": "a calculated one from the Materials Project"}, "ground_state": {"method": "r²SCAN", "program": "dft", "energy_above_hull_meV_per_atom": 66, "magnetic_order": "antiferromagnetic", "kind_of_order_is_decided_in_this_method": false}, "notes_on_the_results": {"notes": ["None of the figures below is given as a value, since it is an oxide or a halide that comes out as a metal, which is often false and then spoils the anisotropy.", "Spin–orbit coupling is added to the collinear state by second variation. In r²SCAN the spin moments within atomic spheres are Ir ±0.42, O3 ±0.13 μB.", "The easy axis comes out as c. Spins at right angles to it, along a, cost 4.40 meV per magnetic atom more, so K = 8.88 MJ/m³, to within about 0.59 from the k-points and their smearing. Within the plane, a is easier than [110] by 0.56 meV per magnetic atom.", "Orbital moments within atomic spheres, in second variation, with the spins along c and then along a, and positive where parallel to the atom's spin: Ir 0.104 and 0.101; O2 0.008 and 0.004; O3 0.008 and 0.020 μB.", "In the calculated order, spins are parallel out to 3.92 Å, and opposed in all of the Ir–Ir pairs at 4.11 Å and in none at 5.55 Å. The real crystal's pattern can be another.", "The remaining notes are on the crystal's structure and ground state.", "The crystal's relaxation began in space group C2/m with 12 atoms in the primitive cell, and ended within 0.03 Å of the higher symmetry of space group I4/mmm.", "Another structure of this formula, one from the Materials Project in space group Ccce, lies 36 meV per atom below the crystal.", "The magnetic order is undecided, since the lowest states are too close to rank with confidence.", "Spin–orbit coupling takes the ground state's density of states at the Fermi level from 0.35 to 0.44 per eV per atom.", "The moments vanish in a run with spin–orbit coupling, so the magnetic order that is given may exist only without it."]}, "run_times": {"this_property": ["r²SCAN single point with force-theorem magnetic anisotropy, 2 runs (12 atoms, 288 k-points, spin-polarised): 47 s and 2.0 min (2,304-point k-mesh for the non-self-consistent bands) on 16 vCPUs (AMD EPYC).", "pymatgen, Ewald sums of magnetic dipoles: 1 s on 4 vCPUs (AMD EPYC).", "Together these used 44 vCPU-minutes."]}}